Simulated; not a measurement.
{"series": "IrCl(CO)*, on the clean faces of conductors", "what_changes": "the face", "about": "These values are gathered from the members' own records, and the series may have further members that aren't given here. A pair of members is compared in the methods that have both. The methods disagree on it if two put it in opposite orders, each by more than any stated margin, and it's otherwise too close to tell if one is within that margin. Signs are counted likewise. A percentage is null where the mean size is within the margin. Agreement between methods doesn't show that they're right.", "quantities": [{"quantity": "the energy of Ir(solid) + CH4(g) + H2O(g) + HCl(g) → IrCl(CO)* + 3.5 H2(g), in eV", "methods_and_checks": ["Plane-wave PAW DFT. rev-vdW-DF2 made the structures and vibrations, from starts that learned potentials proposed, and r²SCAN+rVV10, optB88-vdW and RPBE are single points on those structures. optB88-vdW is close kin to rev-vdW-DF2, so their agreement shows little, and RPBE has no dispersion, so it binds large fragments too weakly. A star marks what is adsorbed. Each fragment is alone in its cell on a clean face, where a film that grows is crowded and rough. Energies are electronic, with no zero-point energy unless they say so. Against 9 binding energies of H, O and small molecules on Ru, Rh and Ir, derived from measurements, the mean absolute error was 0.33 eV (29% of the mean size) in rev-vdW-DF2, 0.49 (43%) in r²SCAN+rVV10, 0.33 (29%) in optB88-vdW and 0.29 (25%) in RPBE. In rev-vdW-DF2, all of them were too strong. RPBE's error is mostly that of NH₃ and two alkanes, which it binds too weakly or not at all. In rev-vdW-DF2, 7 differences between them of over 0.2 eV (0.61 on average) were 25% off, and 100% had the right sign. So rev-vdW-DF2 missed our pass mark (0.2 eV and 25%, with differences under 50% off and 85% right in sign). Trends between faces are barely tested. No measured case had a halogen, a precursor or a large ligand, or was on Mo or a compound. In all 26 whole reactions that were checked against tabulated enthalpies (of metal halides, carbonyls and RuO₄), all four methods put the way from the gaseous precursor to the film too far uphill, by a mean 1.6 to 1.9 eV a molecule (47% to 57% of the mean size). Their spread doesn't show this error, and how it's shared among the steps is unknown."], "members": [{"member": "Ir(111)", "rev-vdW-DF2": 0.87, "r²SCAN+rVV10": 0.87, "optB88-vdW": 0.71, "RPBE": 1.6}, {"member": "IrAl(110)", "rev-vdW-DF2": 0.71, "r²SCAN+rVV10": 0.79, "optB88-vdW": 0.5, "RPBE": 1.27}, {"member": "IrSi(011)", "note": "In DFT 1 of its 5 starts didn't stay whole, and the lowest of those became Ir(CO)* + Cl*, so this minimum may be a high and short-lived one, whose energy is no guide to how strongly the face binds it.", "rev-vdW-DF2": 0.43, "r²SCAN+rVV10": 0.5, "optB88-vdW": 0.29, "RPBE": 1.01}], "agreement": {"margin": 0.05, "all methods but RPBE": {"on_each_member's_sign": {"agree": 3, "disagree": 0}, "on_each_pair's_order": {"agree": 3, "disagree": 0}}, "all methods": {"on_each_member's_sign": {"agree": 3, "disagree": 0}, "on_each_pair's_order": {"agree": 3, "disagree": 0}}, "r²SCAN+rVV10 against rev-vdW-DF2": {"on_each_member's_sign": {"agree": 3, "disagree": 0}, "on_each_pair's_order": {"agree": 3, "disagree": 0}, "mean_difference": 0.05, "mean_absolute_difference_as_percent_of_the_mean_size": 7.5, "mean_absolute_difference_in_changes_between_members_as_percent_of_their_mean_size": 18.2}, "optB88-vdW against rev-vdW-DF2": {"on_each_member's_sign": {"agree": 3, "disagree": 0}, "on_each_pair's_order": {"agree": 3, "disagree": 0}, "mean_difference": -0.17, "mean_absolute_difference_as_percent_of_the_mean_size": 25.4, "mean_absolute_difference_in_changes_between_members_as_percent_of_their_mean_size": 15.9}, "RPBE against rev-vdW-DF2": {"on_each_member's_sign": {"agree": 3, "disagree": 0}, "on_each_pair's_order": {"agree": 3, "disagree": 0}, "mean_difference": 0.623, "mean_absolute_difference_as_percent_of_the_mean_size": 93.0, "mean_absolute_difference_in_changes_between_members_as_percent_of_their_mean_size": 38.6}}}]}